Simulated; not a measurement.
{"step": "TaH(NH3)Cp2* → Ta(NH3)Cp2* + H*", "abbreviations": {"Cp": "cyclopentadienyl, C5H5"}, "face": "ε-TaN(10-11)", "about": "Part of a network of reactions for the thermal atomic layer deposition of TaN on itself. The slab was cut from the crystal at rev-vdW-DF2's lattice (a = 5.210, c = 2.913 Å), and is 9.2 Å thick, with its lowest 58% of atoms held and N outermost. In rev-vdW-DF2 it had the lowest surface energy of 12 endings with the film's own formula, of 4 low-index faces that aren't polar, each in its smallest cell. In rev-vdW-DF2's tests of this slab with Cl, CO and an adatom, a finer k-mesh than the energies' moved an energy of adsorption by up to 0.02 eV (0.7%), a wider cell (where the site was the same) by 0.006 eV (0.3%), and more held layers by 0.03 eV (1.1%), where the percentages are of those energies' mean size. Vibrations are taken on a rigid slab, so by the reduced mass the stretch of a bond to one of its N, other than H's, can be a quarter or more too low. The film is taken to be this form of the crystal, though it may grow in another, or be amorphous.", "method": "Plane-wave PAW DFT in our DFT code. rev-vdW-DF2 made the structures and vibrations, from starts that learned potentials proposed, and r²SCAN+rVV10, optB88-vdW and RPBE are single points on those structures. optB88-vdW is close kin to rev-vdW-DF2, so their agreement shows little, and RPBE has no dispersion, so it binds large fragments too weakly. A star marks what is adsorbed. Each fragment is alone in its cell on a clean face, where a film that grows is crowded and rough. Energies are electronic, with no zero-point energy unless they say so. The slab is Ta84N84, with its lowest 98 atoms held, in a cell of 1.96 nm² by 27.5 Å, with a dipole correction. Its k-mesh is 2×2 shifted for structures and 2×2 shifted for energies, which are extrapolated from a Gaussian smearing of 0.2 eV. Each energy had a search for lower electronic states. rev-vdW-DF2's also tested for a magnet, and the other methods have spin only where it found one. Wavenumbers are with the slab held still, so by the reduced mass the stretch of a bond to one of its atoms is too low, by up to about half where that atom is much the lighter. Reactants and products are each at their lowest found, and apart, from runs that aren't among those timed here. Atoms count as bonded within 1.22 times the sum of their covalent radii plus 0.1 Å, and hollows of different stacking aren't told apart.", "search": "The learned potential PET-MAD began 18 scans and 40 guesses with the bonds half made, and refined the lowest, which it also tried at 24 other places. Another learned potential climbed from 32 copies of the lowest tops. A second search began from a low pose of TaH(NH3)Cp2* that DFT had relaxed, and DFT also tried pulling that apart. DFT tried 2 of the lowest paths, and a lower one may exist. Moves between sites and conformers are taken to be faster than the step. One calculator jumped between all these structures, which is the likely cause of any warning on its trajectory's energy.", "known_errors": ["Against 15 barriers of small molecules on Ru, Rh, Ir and NiAl, derived from measurements (three are those of functionals that match molecular beams, one of them RPBE), the mean absolute error was 0.41 eV (46% of the mean size) in rev-vdW-DF2, 0.50 (55%) in r²SCAN+rVV10, 0.35 (39%) in optB88-vdW and 0.16 (18%) in RPBE. On average rev-vdW-DF2 put the 7 from the gas 0.56 eV (77%) too low, the 5 splittings on the surface 0.29 eV (31%) too low and the 3 recombinations 0.28 eV (22%) too high. In rev-vdW-DF2, 29 differences between them of over 0.2 eV (0.87 on average) were 58% off, and 86% had the right sign. So rev-vdW-DF2 missed our pass mark (0.2 eV and 25%, with differences under 50% off and 85% right in sign). RPBE met it. Trends between faces are barely tested. No measured case had a halogen, a precursor or a large ligand, or was on Mo or a silicide.", "In all 26 whole reactions that were checked against tabulated enthalpies (of metal halides, carbonyls and RuO₄), all four methods put the way from the gaseous precursor to the film too far uphill, by a mean 1.6 to 1.9 eV a molecule (47% to 57% of the mean size). Their spread doesn't show this error, and how it's shared among the steps is unknown.", "A random 162 steps were searched again on PET-MAD alone, about three times as hard and from another seed. In rev-vdW-DF2 its top was over 0.1 eV lower (about 14% of a typical barrier) in 24, and that much higher in 11. Only 10 of the lower ones were converged saddles that lead to the products, and those were at most 0.5 eV lower.", "As a test of the program alone, VASP made r²SCAN+rVV10 single points on the same structures for 1099 steps of smaller fragments without spin. Its barriers differed from our DFT code's by a mean 0.004 eV (0.6% of their mean size), and by at most 0.03."], "outcome": "The top is a saddle that was converged on DFT's forces, with a negative curvature along its mode. DFT relaxations from its two sides gave the structures before and after it. Those could stop at 0.05 eV/Å, so either may be a shelf and no true minimum.", "top_above_the_reactants_eV": {"rev-vdW-DF2": 0.86, "r²SCAN+rVV10": 0.75, "optB88-vdW": 0.7, "RPBE": 0.2, "range": "0.66 eV, 105% of their mean size (0.16 eV without RPBE)"}, "reaction_energy_eV": {"rev-vdW-DF2": -0.71, "r²SCAN+rVV10": -0.73, "optB88-vdW": -0.7, "RPBE": -0.76, "range": "0.06 eV, 8% of their mean size (0.03 eV without RPBE)", "signs": "agree"}, "rates": {"about": "By transition-state theory, at kT/h over the highest in free energy of the top and the two sides, with no tunnelling, diffusion or count of equivalent paths. Where two fragments meet, a constant is per site, and is to be multiplied by both coverages. The adsorbate's atoms vibrate harmonically on a rigid slab, with imaginary modes and those under 50 cm⁻¹ raised to that, which understates the entropy of what is loosely bound.", "°C": [200, 300, 400], "forward": {"rev-vdW-DF2_zero_point_change_to_the_top_eV": 0.05, "rev-vdW-DF2_prefactor_over_the_top_at_300_°C_per_s": "9.8e+12", "log10_rate_constant_per_s": {"rev-vdW-DF2": [3.3, 5.0, 6.2], "r²SCAN+rVV10": [4.5, 6.0, 7.0], "optB88-vdW": [5.0, 6.4, 7.4], "RPBE": [10.3, 10.8, 11.1], "range": [7.0, 5.8, 4.9], "range_without_RPBE": [1.7, 1.4, 1.2]}}, "backward": {"rev-vdW-DF2_zero_point_change_to_the_top_eV": 0.06, "rev-vdW-DF2_prefactor_over_the_top_at_300_°C_per_s": "1.3e+13", "log10_rate_constant_per_s": {"rev-vdW-DF2": [-4.3, -1.2, 0.9], "r²SCAN+rVV10": [-3.4, -0.5, 1.5], "optB88-vdW": [-2.5, 0.2, 2.1], "RPBE": [2.2, 4.1, 5.4], "range": [6.5, 5.3, 4.5], "range_without_RPBE": [1.8, 1.4, 1.2]}}}, "in_rev-vdW-DF2": {"apart": {"TaH(NH3)Cp2*": "Ta to 2 N and 4 Ta; C to 3 Ta; H to 1 Ta (×3); C to 1 Ta (×4); C to 2 Ta (×3)", "Ta(NH3)Cp2*": "Ta to 2 N and 4 Ta; C to 2 Ta (×2); C to 1 Ta (×4); C to 3 Ta; H to 1 Ta (×2)", "H*": "H to 2 Ta"}, "along_the_path": {"before": {"eV_against_the_top_on_the_structures_mesh": -0.33, "parting_Ta1–H22_Å": 2.03, "bonded": "Ta to 1 N and 2 Ta; C to 1 Ta (×3); C to 2 Ta; C to 3 Ta; H to 1 Ta (×2); H to 2 Ta"}, "top": {"eV_against_the_top_on_the_structures_mesh": 0.0, "parting_Ta1–H22_Å": 2.08, "bonded": "Ta to 1 N and 3 Ta; C to 1 Ta (×2); C to 2 Ta; C to 3 Ta; H to 1 Ta; H to 2 Ta"}, "after": {"eV_against_the_top_on_the_structures_mesh": -0.41, "parting_Ta1–H22_Å": 2.69, "bonded": "Ta to 1 N and 3 Ta; C to 1 Ta (×2); C to 2 Ta; C to 3 Ta; H to 1 Ta; H to 2 Ta"}}, "at_the_top": {"bonds_to_the_slab_Å": {"Ta1–N(s)": [1.97], "Ta1–Ta(s)": [3.09, 3.52, 3.56], "C2–Ta(s)": [2.21], "C4–Ta(s)": [2.37, 2.42], "C6–Ta(s)": [2.47, 2.6, 2.67], "H7–Ta(s)": [2.24], "C8–Ta(s)": [2.26], "H22–Ta(s)": [2.0, 2.22]}, "own_bonds_Å": {"C2–C4": 1.55, "C4–C6": 1.52, "C6–C8": 1.48, "Ta1–C10": 2.24, "C2–C10": 1.53, "C8–C10": 1.51, "Ta1–C12": 2.48, "Ta1–C14": 2.42, "C12–C14": 1.42, "Ta1–C16": 2.35, "C14–C16": 1.43, "Ta1–C18": 2.38, "C16–C18": 1.43, "Ta1–C20": 2.44, "C12–C20": 1.42, "C18–C20": 1.43, "Ta1–H22": 2.08, "Ta1–N23": 2.27}, "bader_charge_e": -0.74, "bader_charges_e": {"Ta1": 2.02, "C2": -0.38, "C4": -0.42, "C6": -0.39, "C8": -0.3, "C10": -0.29, "C12": -0.13, "C14": -0.14, "C16": -0.17, "C18": -0.2, "C20": -0.14, "N23": -1.11}, "work_function_eV": {"clean": 4.27, "with_it": 3.34}, "d_band_centre_of_the_bonded_atoms_when_clean_eV": 0.89, "moment_of_the_cell_μB": 0.49, "largest_move_of_a_slab_atom_Å": 0.18, "wavenumbers_cm-1": "81i 44 63 84 96 150 168 190 204 251 273 286 295 298 308 317 374 380 408 536 543 572 580 624 670 685 698 750 759 774 792 798 803 804 824 859 868 872 872 884 896 939 971 974 989 1012 1028 1029 1052 1068 1100 1133 1173 1175 1184 1229 1231 1238 1273 1330 1351 1404 1408 1580 1586 2624 2857 2966 2994 3001 3019 3124 3132 3138 3142 3157 3224 3413", "structure_Å": "Ta1 0.00 0.00 1.70; C2 2.43 2.14 1.62; H3 2.41 2.98 2.33; C4 3.84 1.95 0.99; H5 4.65 2.52 1.46; C6 4.04 0.45 0.90; H7 4.99 0.07 1.35; C8 2.84 -0.20 1.46; H9 2.99 -1.20 1.88; C10 2.02 0.81 2.24; H11 2.27 0.78 3.32; C12 -1.25 -0.38 3.80; H13 -1.80 0.43 4.29; C14 0.11 -0.70 4.01; H15 0.79 -0.21 4.70; C16 0.44 -1.79 3.14; H17 1.39 -2.32 3.09; C18 -0.75 -2.14 2.41; H19 -0.89 -3.03 1.79; C20 -1.79 -1.24 2.81; H21 -2.81 -1.24 2.43; H22 -1.65 0.42 0.50; N23 -0.56 2.15 2.16; H24 -0.51 2.37 3.16; H25 -1.48 2.47 1.81; H26 0.16 2.74 1.70; Ta(s) -0.84 0.02 -1.28; Ta(s) 2.49 -0.56 -0.74; Ta(s) 0.05 -2.75 -0.57; N(s) 0.56 -0.88 0.03; Ta(s) 2.19 2.87 -0.45; Ta(s) 4.88 1.89 -1.19; Ta(s) 5.79 -0.82 -0.54; Ta(s) -3.50 1.03 -0.57"}}, "notes": ["Whatever has over nine atoms other than H is in a wider cell than the rest. Each energy is taken against its own cell's clean slab."], "doubts": ["Some of these results are doubtful; see the notes after them."], "notes_on_the_results": {"doubts": ["TaH(NH3)Cp2* has a ring that lies on the slab, and holds its Ta by only one carbon, so it's well on the way to splitting."]}, "run_times": ["a search for a fragment's poses with the learned potential PET-MAD (194 atoms): 3,048 s on 16 vCPUs (Intel Xeon).", "a search for a step's saddles with the learned potential PET-MAD, 2 runs (194 atoms): 1,613 to 2,608 s each on 16 vCPUs (AMD EPYC).", "rev-vdW-DF2 search for a saddle and its ends in our DFT code, with the learned potential PET-MAD choosing the steps, 3 runs (194 atoms): 8,103 to 17,845 s each on 16 vCPUs (AMD EPYC, Intel Xeon).", "rev-vdW-DF2 relaxation of a slab in our DFT code (168 atoms): 202 s on 16 vCPUs (Intel Xeon).", "a run of our DFT code that needed more memory, 4 runs (168 to 194 atoms): 312 to 909 s each on 16 vCPUs (AMD EPYC, Intel Xeon).", "rev-vdW-DF2 single point on a slab in our DFT code, with a search for lower electronic states, 2 runs (168 to 194 atoms): 890 to 1,839 s each on 32 vCPUs (AMD EPYC, Intel Xeon).", "r²SCAN+rVV10 single point on a slab in our DFT code, with a search for lower electronic states (168 atoms): 1,000 s on 16 vCPUs (Intel Xeon).", "optB88-vdW single point on a slab in our DFT code, with a search for lower electronic states, 2 runs (168 to 194 atoms): 496 to 1,356 s each on 16 vCPUs (AMD EPYC, Intel Xeon).", "RPBE single point on a slab in our DFT code, with a search for lower electronic states, 2 runs (168 to 194 atoms): 431 to 2,749 s each on 16 vCPUs (Intel Xeon).", "rev-vdW-DF2 single point on a slab in our DFT code, with a search for lower electronic states (168 atoms): 192 s on 16 vCPUs (AMD EPYC).", "searches for saddles and their ends with a learned potential, and not DFT (194 atoms): 45 s on one shared H100.", "rev-vdW-DF2 search for a saddle and its ends in our DFT code, with the learned potential PET-MAD choosing the steps (194 atoms): 5,139 s on 32 vCPUs (Intel Xeon).", "r²SCAN+rVV10 single point on a slab in our DFT code, with a search for lower electronic states (194 atoms): 4,616 s on 32 vCPUs (AMD EPYC).", "rev-vdW-DF2 force constants of an adsorbate by finite differences in our DFT code, 5 runs (194 atoms): 3,208 to 7,046 s each on 16 vCPUs (AMD EPYC, Intel Xeon)."]}